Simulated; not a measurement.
{"formula": "Cs2CaMgBi2", "space_group": "P-4m2", "property": "band gap", "method": {"name": "HSE06, without phonons or spin–orbit coupling, but for the values that name the coupling", "program": "dft", "known_error": "In our tests on 56 compounds of Tl, Pb or Bi, HSE06 without spin–orbit coupling missed the measured gap by 0.5 eV on average, and was usually too wide."}, "notes": ["The change that spin–orbit coupling makes to the gap is from HSE06 made self-consistent with it.", "The gap with the coupling is the one to compare with measurement.", "In our tests on 16 gaps under 4 eV, HSE06 with the coupling was 0.2 eV narrower than measured on average, and it can be 1 eV narrower in an ionic crystal."], "values": {"band_gap_eV": 1.23, "gap_type": "indirect", "valence_top_at": "Z", "conduction_bottom_at": "Γ", "least_direct_gap_eV": 1.33, "least_direct_gap_at": "Γ", "band_gap_with_spin_orbit_eV": 0.7, "least_direct_gap_with_spin_orbit_eV": 0.82}, "structure": {"cell": {"a": 5.222, "c": 8.988}, "sites": [["Cs", "2g", 0, 0.5, 0.3603], ["Ca", "1a", 0, 0, 0], ["Mg", "1b", 0.5, 0.5, 0], ["Bi", "2g", 0, 0.5, 0.8089]], "relaxed_in": "r²SCAN+rVV10", "starting_structure": "a calculated one from the Open Quantum Materials Database"}, "ground_state": {"method": "r²SCAN+rVV10", "program": "dft", "energy_above_hull_meV_per_atom": 1, "band_gap_eV": 1.1, "band_gap_with_spin_orbit_eV": 0.64, "magnetic_order": "none"}, "run_times": {"this_property": ["HSE06 single point with band energies, 2 runs (6 atoms): 11 s (18 k-points, bands at 1 k-point) and 15 s (75 k-points, bands at 5 k-points) on 16 vCPUs.", "HSE06+SOC single point with band energies (6 atoms, 18 k-points, bands at 1 k-point): 24 s on 16 vCPUs (AMD EPYC).", "Together these used 13 vCPU-minutes."]}}